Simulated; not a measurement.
{"formula": "CsVS3", "space_group": "P-1", "property": "electric field gradients and quadrupole couplings", "method": {"name": "r²SCAN+rVV10", "program": "dft", "known_error": "In our tests on 74 crystals, none a known magnet or with a U, 83 quadrupole couplings lay typically 10% from the measured ones, but small ones can be far off, and in four salts with nearly degenerate d orbitals Fe's Mössbauer splittings were mostly 1.6 to 3 times too large."}, "notes": ["The gradients are for atoms at rest. Vzz is the tensor's principal value of largest size. A coupling is the size of eQVzz/h, for the isotope's tabulated quadrupole moment Q (Stone, IAEA, INDC(NDS)-0833, 2021). A site's number counts its element's sites in the structure's order.", "The gradients are those of the magnetic state, whose order, uneven filling of the orbitals or slight distortion can give a site a gradient or an asymmetry that the structure's symmetry forbids. Where it makes a site's atoms differ, the largest is given. An NQR line leaves out the hyperfine field of that order, which would split it.", "The remaining notes are on the crystal's structure and ground state.", "Without a U, the gap in r²SCAN+rVV10 of a compound with moments on an open d shell can be several times too narrow.", "r²SCAN+rVV10 can choose the wrong magnetic order, or give one to a crystal that really has none."], "caution": "The crystal's structure or ground state is in some doubt; see the notes after the results.", "values": {"sites": {"Cs": {"Vzz_1e21_V_per_m2": 4.78, "asymmetry": 0.51, "isotope": "133Cs", "quadrupole_coupling_size_MHz": 0.396, "highest_NQR_line_MHz": 0.083}, "V": {"Vzz_1e21_V_per_m2": -4.68, "asymmetry": 0.54, "Vzz_axis": "at 70° to its shortest bond (to S)", "isotope": "51V", "quadrupole_coupling_size_MHz": 5.88, "highest_NQR_line_MHz": 1.22}, "S1": {"Vzz_1e21_V_per_m2": 21.9, "asymmetry": 0.13, "isotope": "33S", "quadrupole_coupling_size_MHz": 36.8, "highest_NQR_line_MHz": 18.4}, "S2": {"Vzz_1e21_V_per_m2": 3.5, "asymmetry": 0.24, "isotope": "33S", "quadrupole_coupling_size_MHz": 5.87, "highest_NQR_line_MHz": 2.96}, "S3": {"Vzz_1e21_V_per_m2": 4.51, "asymmetry": 0.3, "isotope": "33S", "quadrupole_coupling_size_MHz": 7.56, "highest_NQR_line_MHz": 3.84}}}, "structure": {"cell": {"a": 5.951, "b": 7.106, "c": 7.898, "alpha": 119.55, "beta": 92.06, "gamma": 108.02}, "sites": [["Cs", "2i", 0.2911, 0.294, 0.1401], ["V", "2i", 0.2237, 0.937, 0.5038], ["S", "2i", 0.1624, 0.6516, 0.5833], ["S", "2i", 0.1658, 0.2654, 0.6911], ["S", "2i", 0.4012, 0.905, 0.2566]], "relaxed_in": "r²SCAN+rVV10", "starting_structure": "a calculated one from the Alexandria database"}, "ground_state": {"method": "r²SCAN+rVV10", "program": "dft", "energy_above_hull_meV_per_atom": 13, "magnetic_order": "antiferromagnetic"}, "notes_on_the_results": {"notes": ["By Löwdin's projections, V's d orbitals hold 3.71 electrons, and dxy + dx²−y² − (dxz + dyz)/2 − dz² is −0.25, with z along the axis of Vzz. These counts move charge from anions to cations, so they compare only between sites with like neighbours, and to about 0.03 electron. A positive imbalance makes Vzz more positive, but uneven p orbitals, which aren't counted, often outweigh it.", "The remaining notes are on the crystal's structure and ground state.", "The crystal's relaxation moved far from the starting structure."]}, "run_times": {"this_property": ["r²SCAN+rVV10 single point with electric field gradients (20 atoms, 90 k-points, spin-polarised): 55 s on 16 vCPUs (Intel Xeon).", "r²SCAN+rVV10 single point (20 atoms, 90 k-points, spin-polarised): 60 s on 16 vCPUs (Intel Xeon).", "Together these used 31 vCPU-minutes."]}}